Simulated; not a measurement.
{"formula": "Sb2(SO4)3", "space_group": "P2_1/c", "property": "point defect", "of": {"defect": "C on O's site", "site": ["O", "4e", 0.1551, 0.5606, 0.3989]}, "method": {"name": "DD-RSH-CAM supercell at one k-point, with the atoms held where r²SCAN left them after a search in PBEsol, and corrected for its size", "program": "VASP 6.6.1, with our DFT code for the band gap and the permittivities, and pydefect 0.10.1 for the correction", "known_error": "Four deep acceptors' levels were 0.4 to 1.2 eV deeper than measured."}, "notes": ["Only the nearest neighbours are listed, so longer bonds may be left out.", "In our tests on nine oxides of Zn, Cd or main-group metals, DD-RSH-CAM's gap was always wider than the measured one, by 0.7 eV on average. So this gap may be too wide, and levels may lie nearer one edge or both than is given.", "The remaining notes are on the crystal's structure and ground state.", "The gap in r²SCAN is typically 20 to 30% too narrow, by our tests.", "With spin–orbit coupling a gap in r²SCAN is usually too narrow, so it needn't be nearer the real one than the gap without."], "caution": "Some of these results are doubtful; see the notes after them.", "structure": {"cell": {"a": 13.169, "b": 4.822, "c": 17.804, "beta": 126.43}, "sites": [["Sb", "4e", 0.1223, 0.1969, 0.4429], ["Sb", "4e", 0.3487, 0.0552, 0.7793], ["S", "4e", 0.1625, 0.6297, 0.6091], ["S", "4e", 0.1779, 0.6759, 0.3306], ["S", "4e", 0.4419, 0.0574, 0.6123], ["O", "4e", 0.0524, 0.5058, 0.5981], ["O", "4e", 0.0948, 0.5537, 0.2387], ["O", "4e", 0.1551, 0.5606, 0.3989], ["O", "4e", 0.1361, 0.5912, 0.0705], ["O", "4e", 0.1702, 0.5248, 0.8338], ["O", "4e", 0.2072, 0.057, 0.0666], ["O", "4e", 0.2712, 0.641, 0.7112], ["O", "4e", 0.3128, 0.5882, 0.3714], ["O", "4e", 0.3184, 0.0663, 0.5193], ["O", "4e", 0.4339, 0.5474, 0.1851], ["O", "4e", 0.4701, 0.1115, 0.3938], ["O", "4e", 0.4849, 0.1422, 0.1313]], "relaxed_in": "r²SCAN", "starting_structure": "a calculated one from the Open Quantum Materials Database"}, "values": {"host_band_gap_eV": 7.22, "stable_charges": [2, -2], "further_charges_may_be_stable": true, "transition_levels": [{"charges": "+2/-2", "above_valence_band_eV": 3.6, "below_conduction_band_eV": 3.63}]}, "ground_state": {"method": "r²SCAN", "program": "our DFT code", "energy_above_hull_meV_per_atom": 0, "magnetic_order": "none"}, "notes_on_the_results": {"notes": ["Charges from +2 to −2 were calculated, in a supercell of 136 atoms whose images lie 9.6 Å apart. There, at one mean-value k-point, away from Γ, VASP relaxed 19 defect structures with PBEsol, and then, with r²SCAN, the best at each charge that the defect held. A relaxation stops, often at its first step in the second functional, once it is predicted to gain under 4 meV more in the first or 8 meV in the second, and that gain is counted. One that runs out of steps may have up to 50 meV left. The size correction (after Kumagai and Oba) uses a static permittivity of 17 to 26 by axis. Of three sites it is on the one that is lowest at a charge of −2, by 0.52 and 0.61 eV in PBEsol. Its other charges were started only there, and on another site its levels may differ. Of the twelve sites that O has, only three were calculated.", "VASP then ran DD-RSH-CAM on five of the defect's structures and on the perfect cell, with the atoms held. Those are the states that were stable in r²SCAN or might become so, and the hybrid hasn't tested any other charge. The valence-band top is the perfect cell's highest level, moved by r²SCAN's step from its k-point to the true top, and the gap of 7.2 eV is DD-RSH-CAM's by our DFT code. These values leave out spin–orbit coupling, which narrows the ground state's gap by 0.11 eV. DD-RSH-CAM's share of exact exchange falls from 100% at short range to 30% at long range, which is the inverse of the crystal's electronic permittivity, and is half way between at 0.4 Å.", "As the Fermi level rises through the gap, the defect's charge goes from +2 to −2. (+2/−2) lies 3.60 eV above the valence-band top and 3.63 eV below the conduction-band bottom. It takes more than one electron at once (negative U), and there the charge +1 lies 0.02 eV higher, 0 lies 0.05 eV higher and −1 lies 0.12 eV higher.", "Counting from the valence-band top, the study from r²SCAN's energies, in HSE06's gap of 5.6 eV, has (+2/0) at 2.52 eV; (0/−2) at 2.92 eV. That puts (+2/0) 3.06 eV and (0/−2) 2.66 eV below HSE06's conduction-band bottom.", "At a charge of −2, it has 1 S at 1.62 Å and 2 Sb at 2.08 to 2.13 Å, where O had 1 S at 1.52 Å and 1 Sb at 2.07 Å, and one Sb atom has moved 1.0 Å towards the defect's site. At a charge of +2, it has 1 O at 1.13 Å, where O had 1 S at 1.52 Å and 1 Sb at 2.07 Å (of which 1 Sb is now 2.56 Å away and 1 S is now 3.18 Å away), and lies 0.9 Å off the site, and one S atom has moved 2.0 Å away from the defect's site.", "At a charge of +2, DD-RSH-CAM leaves a force of 2.8 eV/Å, net of any in the perfect cell, on an atom, so that state might gain up to some tenths of an eV by relaxing.", "The remaining notes are on the crystal's structure and ground state.", "The ground state's band edges weren't searched for again with spin–orbit coupling, so its gap with that may be too wide."]}, "run_times": {"this_property": ["Our DFT code, r²SCAN DFPT permittivity and Born charges with their ground state (68 atoms, 12 k-points, further k-points of its own for the field's response): 83 s on 16 vCPUs (AMD EPYC).", "Our DFT code, RPA@r²SCAN dielectric matrix at one q-point with its ground state (68 atoms, 2 k-points, 3,794 empty bands, 100 eV screening cutoff): 10 min on 16 vCPUs (AMD EPYC).", "Our DFT code, DD-RSH-CAM single point (68 atoms, 8 k-points): 4.3 min on 32 vCPUs (AMD EPYC).", "Our DFT code, DD-RSH-CAM's screened stand-in single point with band energies (68 atoms, 8 k-points, bands at 1 k-point): 6.0 min on 32 vCPUs (AMD EPYC).", "Our DFT code, r²SCAN single point (68 atoms, 12 k-points): 13 s on 16 vCPUs (AMD EPYC).", "Our DFT code, HSE06 single point with band energies (68 atoms, 8 k-points, bands at 1 k-point): 5.2 min on 32 vCPUs (AMD EPYC).", "Our DFT code, r²SCAN single point with band energies (68 atoms, 30 k-points, bands at 4 k-points): 21 s on 16 vCPUs (AMD EPYC).", "Our DFT code, r²SCAN DFPT Γ-point phonons, permittivity and Born charges with their ground state (68 atoms, 12 k-points, further k-points of its own for the field's response): 7.2 min on 16 vCPUs (AMD EPYC).", "pydefect, finite-size charge corrections, 23 runs: 2 to 4 s each on 4 vCPUs, summing to 56 s.", "Its runs, timed or not, include those on the perfect crystal, and the semilocal search for the defect's structures."]}}